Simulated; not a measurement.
{"formula": "Pd5GaTe", "space_group": "P4/mmm", "property": "electric field gradients and quadrupole couplings", "method": {"name": "r²SCAN", "program": "our DFT code", "known_error": "In our tests on 74 crystals, 83 quadrupole couplings of various elements lay typically 10% from the measured ones, and within 25% four times in five, though small ones can be far off."}, "notes": ["The gradients are for atoms at rest. Vzz is the tensor's principal value of largest size. A coupling is the size of eQVzz/h, for the isotope's tabulated quadrupole moment Q (Stone, IAEA, INDC(NDS)-0833, 2021). A site's number counts its element's sites in the structure's order.", "Spin–orbit coupling is left out, which can move the gradients at and beside Te. In our tests it moved some heavy elements' by next to nothing, and Bi's in Bi₂Se₃ by over half."], "caution": "Some of these results are doubtful; see the notes after them.", "values": {"sites": {"Pd1": {"Vzz_1e21_V_per_m2": -1.74, "asymmetry": 0.0, "isotope": "105Pd", "quadrupole_coupling_size_MHz": 27.8, "highest_NQR_line_MHz": 8.35}, "Pd2": {"Vzz_1e21_V_per_m2": 3.87, "asymmetry": 0.19, "isotope": "105Pd", "quadrupole_coupling_size_MHz": 61.7, "highest_NQR_line_MHz": 18.4}, "Ga": {"Vzz_1e21_V_per_m2": -1.5, "asymmetry": 0.0, "Vzz_axis": "along c", "isotope": "69Ga", "quadrupole_coupling_size_MHz": 6.2, "highest_NQR_line_MHz": 3.1}, "Te": {"Vzz_1e21_V_per_m2": 5.12, "asymmetry": 0.0}}}, "structure": {"cell": {"a": 4.015, "c": 7.279}, "sites": [["Pd", "1a", 0, 0, 0], ["Pd", "4i", 0, 0.5, 0.253], ["Ga", "1c", 0.5, 0.5, 0], ["Te", "1b", 0, 0, 0.5]], "relaxed_in": "r²SCAN", "starting_structure": "a calculated one, made by putting other elements into a structure from the Materials Project or the Crystallography Open Database and relaxing it with the learned potential PET-OMat"}, "ground_state": {"method": "r²SCAN", "program": "our DFT code", "energy_above_hull_meV_per_atom": 21, "magnetic_order": "none"}, "notes_on_the_results": {"notes": ["By Löwdin's projections, Ga's p orbital along the axis of Vzz holds 0.76 electrons, and the two across it 0.69 each on average. These counts move charge from anions to cations, so they compare only between sites with like neighbours, and to about 0.03 electron. In our tests an imbalance of under 0.2 electron followed the gradient poorly.", "The gradient at Pd1 and Pd2 is what is left of large parts that cancel. In our repeats of gradients over 0.3 × 10²¹ V/m² that passed our other checks, our DFT code's and VASP's sizes differed by over a quarter at 3 of 36 sites of Pd and 12 of 55 of Pt.", "At Pd1, Pd2 and Te, a coarser mesh of k-points may change the gradient by up to a quarter, or by 0.04 × 10²¹ V/m² where it is small."]}, "run_times": {"this_property": ["Our DFT code, r²SCAN single point with electric field gradients (7 atoms, 3,200 k-points): 18 s on 16 vCPUs (Intel Xeon).", "Our DFT code, r²SCAN single point with electric field gradients (7 atoms, 1,452 k-points): 18 s on 4 vCPUs (AMD EPYC).", "Our DFT code, r²SCAN single point (7 atoms, 720 k-points): 21 s on 4 vCPUs (Intel Xeon).", "Together these used 7.4 vCPU-minutes."]}}